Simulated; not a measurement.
{"formula": "HgZnTe2", "space_group": "P-4m2", "property": "point defect", "of": {"defect": "Nd on Hg's site"}, "method": {"name": "r²SCAN+rVV10 supercell at one k-point, searched from several starting structures in PBEsol, corrected for its size, and set against HSE06's band edges, with the 4f electrons of Nd held in the core, as many as Nd³⁺ has", "program": "VASP 6.6.1, with our DFT code for the band edges and the permittivity, and pydefect 0.10.1 for the correction", "known_error": "This sort of defect wasn't checked systematically, but donors' levels deeper than 0.1 eV were 0.4 eV from measured ones on average, and anion vacancies' 0.6 eV; any level at which the 4f shell of Nd gains or loses an electron is missing, and so is any charge that needs one; formation energies were 0.5 eV off for Schottky and Frenkel pairs, nearly all in halides, and a like calculation of neutral oxygen vacancies was 0.8 eV off."}, "notes": ["The 4f electrons of Nd are held in the core, so any band edge, level or trapping that they would bring is left out.", "Only the nearest neighbours are listed, so longer bonds may be left out.", "The remaining notes are on the crystal's structure and ground state.", "The ground state's two gaps alone don't show whether spin–orbit coupling has inverted the bands.", "Without spin–orbit coupling, a narrow gap in r²SCAN+rVV10 of a compound of Sb, Te, Hg or Tl can be too wide as well as too narrow.", "With spin–orbit coupling a gap in r²SCAN+rVV10 is usually too narrow, unless the bands are inverted, so it needn't be nearer the real one than the gap without."], "caution": "Some of these results are doubtful; see the notes after them.", "values": {"host_band_gap_eV": 0.97, "stable_charges": [1, 0], "transition_levels": [{"charges": "+1/0", "above_valence_band_eV": 0.96, "below_conduction_band_eV": 0.0, "kind": "shallow donor"}], "formation_energy_with_fermi_level_at_valence_band_top_eV": {"+1": 1.16, "0": 2.13, "-1": 3.46}, "formation_energy_with_fermi_level_in_mid_gap_eV": 1.65, "growth_for_these_energies": {"favours_the_defect": "most", "chemical_potentials_from_elements_at_0_K_eV": {"Nd": -3.9, "Hg": 0.0}, "in_equilibrium_with": ["the phases into which the crystal would decompose, in its place", "elemental Hg", "solid HgTe from the Materials Project", "solid Nd₅Te₉ (structure by analogy)"]}}, "structure": {"cell": {"a": 4.439, "c": 6.341}, "sites": [["Hg", "1a", 0, 0, 0], ["Zn", "1c", 0.5, 0.5, 0.5], ["Te", "2g", 0, 0.5, 0.2717]], "relaxed_in": "r²SCAN+rVV10", "starting_structure": "a calculated one from the Materials Project"}, "ground_state": {"method": "r²SCAN+rVV10", "program": "our DFT code", "energy_above_hull_meV_per_atom": 11, "magnetic_order": "none"}, "notes_on_the_results": {"notes": ["Charges from +1 to −1 were calculated, in a supercell of 48 atoms whose images lie 11.8 Å apart. There, at one mean-value k-point, away from Γ, VASP relaxed eleven defect structures with PBEsol, and then, with r²SCAN+rVV10, the best at each charge that the defect held. A relaxation stops, often at its first step in the second functional, once it is predicted to gain under 4 meV more in the first or 8 meV in the second, and that gain is counted. One that runs out of steps may have up to 50 meV left. The size correction (after Kumagai and Oba) uses a static permittivity of 14.2 to 17.1 by axis. Across a direct gap of only 0.54 eV that permittivity may be too large, and so the correction too small.", "Aligned by the mean electrostatic potential, HSE06's valence-band top lies 0.22 eV below r²SCAN+rVV10's, and its conduction-band bottom 0.24 eV above r²SCAN+rVV10's, whose gap is 0.51 eV with the supercell's settings. These values leave out spin–orbit coupling, which narrows the ground state's gap by 0.25 eV. Unless it is said below, a deep level stays put while those edges move, so its depth changes by that edge's shift.", "The level (+1/0) is shallow: no deeper state of its electron was found by a search that began in PBEsol, and a hydrogen-like model with a calculated band mass of 0.075 free-electron masses binds it by under 0.01 eV. No negative state was found to be stable in the gap (though the crossing (+1/−1) lies only 0.18 eV inside the conduction band).", "At a charge of +1, it has 4 Te at 3.00 Å, where Hg had 4 Te at 2.81 Å.", "At a charge of −1 it or the atoms near it can rearrange, but the best such structure that was found misses being stable by 0.36 eV where it comes nearest: it has 1 Hg at 2.93 Å and 4 Te at 3.03 to 3.12 Å, where Hg had 4 Te at 2.81 Å, and lies 0.4 Å off the site, and one Hg atom has moved 1.8 Å towards the defect's site.", "These energies put the crystal 11 meV per atom above its competing phases of other formulas, which is within the functional's error, so it is taken as level with them, which narrows the chemical potentials' range or fixes them.", "The remaining notes are on the crystal's structure and ground state.", "Another structure of this formula, one built by analogy in space group I-42d, lies 8 meV per atom below the crystal."]}, "run_times": {"this_property": ["Our DFT code, r²SCAN single point, 2 runs (4 atoms): 7 s (72 k-points) and 8 s (294 k-points) on 4 vCPUs (AMD EPYC).", "Our DFT code, r²SCAN single point with band energies, 2 runs (4 atoms, 245 k-points): 7 s (bands at 3 k-points) and 15 s (bands at 100 k-points) on 4 vCPUs (AMD EPYC).", "Our DFT code, HSE06 single point (4 atoms, 108 k-points): 26 s on 16 vCPUs (Intel Xeon).", "Our DFT code, r²SCAN single point with band energies (4 atoms, 245 k-points, bands at 4 k-points): 8 s on 4 vCPUs (Intel Xeon).", "Our DFT code, r²SCAN DFPT Γ-point phonons, permittivity and Born charges with their ground state (4 atoms, 294 k-points, further k-points of its own for the field's response): 88 s on 16 vCPUs (Intel Xeon).", "pydefect, finite-size charge corrections, 10 runs: 2 to 4 s each on 4 vCPUs, summing to 28 s.", "Its runs, timed or not, include those on the perfect crystal, and any on an element, but not those behind its hull of competing phases."]}}